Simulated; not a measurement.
{"formula": "La5Ni2Au", "space_group": "I4/mcm", "property": "Mössbauer parameters", "of": {"nucleus": "197Au"}, "method": {"name": "r²SCAN", "program": "dft", "known_error": "In our tests on ten salts, and no alloy, its splittings missed the measured ones by 0.4 mm/s on average, and by as much where they were small."}, "notes": ["The parameters are for atoms at rest. They are calculated with harder PAW data than usual. Velocities are for the γ ray of 77.3 keV. The splitting has the sign of eQVzz, for the ground level's tabulated quadrupole moment Q of +547 mb (Stone, IAEA, INDC(NDS)-0833, 2021).", "The hyperfine field rests on the calculated magnetic order, leaves out its orbital and dipolar parts, which can be as large, and isn't given as a value. It has hardly been tested at this nucleus, and may be several times off.", "Spin–orbit coupling is left out, which can move the gradients at and beside Au. In our tests it moved some heavy elements' by next to nothing, and Bi's in Bi₂Se₃ by over half.", "The gradients are those of the magnetic state, whose order, uneven filling of the orbitals or slight distortion can give a site a gradient or an asymmetry that the structure's symmetry forbids.", "The line was fitted to shifts from −1.47 to +2.45 mm/s, so one outside that range may be further off."], "caution": "The crystal's structure or ground state is in some doubt; see the notes after the results.", "values": {"sites": {"Au": {"isomer_shift_mm_per_s": null, "contact_hyperfine_field_T": null}}}, "structure": {"cell": {"a": 8.047, "c": 13.295}, "sites": [["La", "4c", 0, 0, 0], ["La", "16l", 0.1607, 0.6607, 0.139], ["Ni", "8h", 0.382, 0.882, 0], ["Au", "4a", 0, 0, 0.25]], "relaxed_in": "r²SCAN", "starting_structure": "a calculated one from the Alexandria database"}, "ground_state": {"method": "r²SCAN", "program": "dft", "energy_above_hull_meV_per_atom": 23, "magnetic_order": "ferromagnetic"}, "notes_on_the_results": {"notes": ["At Au the isomer shift comes out as +6.21 mm/s.", "At Au the calculation gives a quadrupole splitting of −0.01 mm/s, from Vzz = −0.138 along c (towards a neighbouring La) and η = 0 (a coarser mesh of k-points changes it by 0.02 mm/s), with Vzz in 10²¹ V/m². The mesh changes the quadrupole splitting by more than its size, so it isn't given as a value.", "At Au the calculation gives a contact hyperfine field of −15.3 T, counted as positive along the crystal's net spin moment.", "By Löwdin's projections, Au's d orbitals hold 9.57 electrons, and dxy + dx²−y² − (dxz + dyz)/2 − dz² is +0.01, with z along the axis of Vzz. These counts move charge from anions to cations, so they compare only between sites with like neighbours, and to about 0.03 electron. A positive imbalance makes Vzz more positive, but uneven p orbitals, which aren't counted, often outweigh it.", "The isomer shift is against a source in Pt, from the density at the nucleus by a straight line that is fitted to the measured shifts of 12 sites. It misses those by nearly a fifth of their range, so the shift isn't given as a value.", "The remaining notes are on the crystal's structure and ground state.", "DFT often gives a metal weak moments that the real one lacks, so this one's may not be real."]}, "run_times": {"this_property": ["r²SCAN single point with electric field gradients, 2 runs (16 atoms, spin-polarised, 800 eV cutoff): 1.7 min (432 k-points) and 2.4 min (200 k-points) on 16 vCPUs.", "r²SCAN single point (16 atoms, 200 k-points, spin-polarised): 1.7 min on 16 vCPUs (Intel Xeon).", "Together these used 91 vCPU-minutes."]}}